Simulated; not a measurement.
{"formula": "MgZr", "space_group": "Pmmn", "property": "magnetic ground state among collinear orders", "method": {"name": "r²SCAN", "program": "dft", "known_error": "On metals with no moment on V to Ni or in an f shell in our tests, it told rightly whether a magnet has a net moment or is an antiferromagnet in 4 of 7, gave moments to 7 of 18 that have no magnetic order, and made weak magnets' moments several times too large. Its competing phases and elements may have used any of our builds. Put on one zero, their energies agreed within 0.13 meV per atom in nine of ten, but about one magnetic run in fifty ended in another state."}, "notes": ["The moments are spins alone, and a site's is that within a sphere whose radius is about 0.4 of its atom's shortest bond.", "A label such as Zr1 counts that element's sites, in the structure's order."], "caution": "Some of these results are doubtful; see the notes after them.", "values": {"magnetic_order": "antiferromagnetic", "kind_of_order_is_decided_in_this_method": false, "net_moment_μB_per_formula_unit": 0.0, "site_moments_μB": {"Zr1": [0.1, -0.1], "Zr2": [0.29, -0.29]}, "list_of_orders": [{"order": "spins opposed in none of the Zr2–Zr2 pairs at 5.19 Å, all at 5.35 Å and none at 7.49 Å", "energy_meV_per_magnetic_atom": -2.1}, {"order": "the ground state's order (spins opposed in none of the Zr2–Zr2 pairs at 5.19 Å, all at 5.35 Å and all at 7.49 Å)", "energy_meV_per_magnetic_atom": -1.8}, {"order": "parallel spins", "energy_meV_per_magnetic_atom": 0}, {"order": "spins opposed in none of the Zr2–Zr2 pairs at 5.19 Å, none at 5.35 Å and all at 7.49 Å", "energy_meV_per_magnetic_atom": 0.0}]}, "structure": {"origin_choice": 2, "cell": {"a": 3.139, "b": 5.197, "c": 11.286}, "sites": [["Mg", "2a", 0.25, 0.25, 0.0496], ["Mg", "2b", 0.25, 0.75, 0.2011], ["Zr", "2a", 0.25, 0.25, 0.5462], ["Zr", "2b", 0.25, 0.75, 0.6959]], "relaxed_in": "r²SCAN", "starting_structure": "a calculated one from the Open Quantum Materials Database"}, "ground_state": {"method": "r²SCAN", "program": "dft", "energy_above_hull_meV_per_atom": 35}, "notes_on_the_results": {"notes": ["By their coarse meshes of k-points, the list's energies can be several meV off.", "The crystal lies 35 meV per atom above another structure of this formula, one from OQMD in space group P4/nmm.", "The magnetic order is undecided, since the lowest states are too close to rank with confidence. The values are for one of them. Spins are parallel out to 5.20 Å, and opposed in all of the Zr2–Zr2 pairs at 5.36 Å and in none at 6.07 Å. The spins form alternating (001) layers, 4.4 to 6.9 Å apart. DFT often gives a metal weak moments that the real one lacks, so this one's may not be real.", "This is the lowest state found from eight collinear starts. The list's distances and energies, per magnetic atom, are from rougher runs with fewer k-points, on the structure relaxed from parallel spins. With the two compared states relaxed and with the full k-points, this state lies 1.3 meV per magnetic atom below parallel spins. The order that is lowest in the list has no final run to set against this one, so the pattern of the opposed spins is in doubt. The list leaves out further states, from +1.8 up. The atoms that count as magnetic here are half of the Zr."]}}